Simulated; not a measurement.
{"title": "Diffusion of Pd through hexagonal MoC, by C vacancies", "series": ["Guests in hexagonal MoC, on the C site", "Pd in conducting carbides, on a non-metal's site"], "method": "Plane-wave PAW DFT in our DFT code, in a neutral periodic cell of the ideal crystal, of fixed size, at 0 K, with no zero-point energy or spin–orbit coupling. The learned potential PET-OMat-S 1.0 proposed starting structures, and gives none of the values. r²SCAN relaxed them with quicker settings: a 2×2×2 k-mesh, a smearing of 0.2 eV, coarser grids, larger cores for a host's late metals, and plane waves that fade out around 390 eV. r²SCAN's energies are single points at those structures, on a 6×6×6 mesh (interpolated from a coarser one) with that cutoff at 450 eV and a search for lower electronic and magnetic states, and are extrapolated from a smearing of 0.1 eV to none. PBEsol, RPBE and optB86b-vdW gave single points on the coarse mesh, with spin only where r²SCAN has moments and with those structures stretched to each one's own lattice, and take r²SCAN's correction for the mesh.", "search": "The potential found 20 forms and tried 110 paths between them. r²SCAN then made 15 relaxations, screened the saddles that could matter by single points, and made 7 climbing-image elastic bands, from bent starts. No saddle's vibrations were calculated. The search allows one vacancy, within 5.1 Å of the guest, and at most one host atom on a wrong site, so it leaves out clusters of vacancies. This is diffusion through the perfect lattice, while in a real film grain boundaries are often much faster.", "definitions": "The migration barrier is the highest saddle of the lowest path found on which the guest can travel without end, over the defect's lowest form. The pair has to travel as a whole, so the vacancy must also get round the guest, or leave it and come back. A binding energy is positive where the two attract. The activation energies are the highest saddle over the lone guest on its site, with and without the cost of making the vacancy, and hold at low temperature while few guests are paired. But where a vacancy costs less than the binding energy, most guests on these sites are paired in equilibrium, so the one with equilibrium vacancies counts from the pair, and equals the migration barrier. Clusters aren't allowed for. A guest that prefers another sort of site has to pay that difference too. A removed host atom goes to a reservoir at either of two limits. Each is where the host meets that pure element (body-centred cubic Mo; diamond) or, if that comes first, where the other element's vacancies cost nothing. Each method has its own limits, which are named as in r²SCAN. These are outer bounds, which ignore antisites, the host's other compounds and any that the guest would form. A relaxation volume is by how much the defect would swell the crystal at a fixed shape (which the bulk modulus also assumes), and directions are on the conventional cell's three axes.", "known_errors": "Against measurements, the main method's activation energies with equilibrium vacancies, taken at a pure element's chemical potential or midway between the two and not at these records' narrower limits, were 51% off on average (2.25 eV, and at worst 101% too high, for Mo in MoSi₂) for 10 cases in TiC, ZrC, NbC, NiAl, MoSi₂, TiSi₂, CoSi₂ and TiN, and 9 were too high. That misses our mark for the values. The other functionals erred alike. The cell's size and the search's limits explain a part. The rest, which wasn't tested, is probably that real samples are off stoichiometry, and diffuse by clusters of defects or along boundaries. So diffusion in a real film may be many decades faster. The barrier wasn't checked apart from the other terms. In tests, a final mesh 1.6 times as dense moved 9 barriers by 0.01 eV on average (0.4% of their size, and 0.03 eV at most), and 21 vacancies' formation energies by 0.03 eV on average (1.4% of their size, and 0.13 eV at most). Cells of twice the size moved 14 barriers by 0.09 eV on average (3.0% of their size, and 0.39 eV at most), and 12 vacancies' formation energies by 0.07 eV on average (2.3% of their size, and 0.29 eV at most). VASP in our DFT code's place moved 7 barriers by 0.01 eV on average (0.3% of their size, and 0.02 eV at most), and 4 vacancies' formation energies by 0.01 eV on average (0.3% of their size, and 0.02 eV at most). The search can miss a lower path or form. Of 53 routes that a test searched again, twice as hard and with other potentials, 4 ended with a saddle or a resting form over 0.1 eV lower, and 2 with one that much higher, by up to 23% of the barrier. Binding energies are less sure in proportion. The denser mesh moved 7 of them by 0.03 eV on average (9% of their size, and 0.06 eV at most), and the larger cells moved 10 by 0.04 eV (10%, and 0.14 eV at most).", "doubts": ["Some of these results are doubtful; see the notes after them."], "host": {"name": "hexagonal MoC", "structure": "WC type", "space_group": "P-6m2 (187)", "r²SCAN lattice constants, Å": [2.912, 2.912, 2.817], "r²SCAN bulk modulus, GPa": 365, "supercell": "128 sites, at least 11.27 Å from their images", "formation energy, eV per atom": {"r²SCAN": -0.21, "PBEsol": -0.23, "RPBE": -0.18, "optB86b-vdW": -0.23}, "r²SCAN mean Bader charges, e": {"Mo": 1.34, "C": -1.34}, "r²SCAN chemical potentials, in eV from the pure elements'": {"Mo-rich": {"Mo": 0.0, "C": -0.43}, "C-rich": {"Mo": -0.43, "C": 0.0}}}, "values": {"migration barrier, eV": {"r²SCAN": 2.92, "PBEsol": 2.83, "RPBE": 2.66, "optB86b-vdW": 2.83}, "vacancy's formation energy, eV": {"against pure C": {"r²SCAN": 2.1, "PBEsol": 2.12, "RPBE": 1.87, "optB86b-vdW": 2.12}, "Mo-rich": {"r²SCAN": 1.68, "PBEsol": 1.67, "RPBE": 1.5, "optB86b-vdW": 1.67}, "C-rich": {"r²SCAN": 2.1, "PBEsol": 2.12, "RPBE": 1.87, "optB86b-vdW": 2.12}}, "activation energy with equilibrium vacancies, eV": {"Mo-rich": {"r²SCAN": 3.87, "PBEsol": 3.76, "RPBE": 3.45, "optB86b-vdW": 3.75}, "C-rich": {"r²SCAN": 4.29, "PBEsol": 4.21, "RPBE": 3.82, "optB86b-vdW": 4.2}}, "binding energy of the lowest pair, eV": {"r²SCAN": 0.73, "PBEsol": 0.74, "RPBE": 0.72, "optB86b-vdW": 0.74}, "activation energy at a fixed concentration of vacancies, eV": {"r²SCAN": 2.19, "PBEsol": 2.09, "RPBE": 1.94, "optB86b-vdW": 2.08}, "r²SCAN binding energy of a pair 5.04 Å apart, partly with the quicker settings, eV": -0.03, "the path's highest hop that moves the guest": {"in which": "the guest moves 2.7 Å", "its top over the lowest pair, eV": {"r²SCAN": 1.4, "PBEsol": 1.42, "RPBE": 1.3, "optB86b-vdW": 1.43}}, "directions": "That barrier is for travel within the (0 0 1) plane or any equivalent. A vacancy that goes further than 5.1 Å from the guest wasn't tried, and might open more directions at that barrier.", "migration barrier in all three dimensions (an upper bound), eV": {"r²SCAN": 4.47, "PBEsol": 4.57, "RPBE": 4.13, "optB86b-vdW": 4.44}, "agreement": "r²SCAN, PBEsol, RPBE and optB86b-vdW put the migration barrier from 2.66 to 2.92 eV, a spread of 9% of r²SCAN's value."}, "rates": {"about": "Each is log₁₀ of a rate in s⁻¹, as ν exp(−E/kT) with that functional's energy. ν is 10 THz, the frequency in a sine-shaped well of the limiting hop's r²SCAN height, length and mass. That leaves out the entropy and the number of equivalent hops, which can add two or more decades, and an error of 0.1 eV is 0.75 decades at 400 °C.", "one pair's passages over the highest saddle": {"100 °C": {"r²SCAN": -26.4, "PBEsol": -25.2, "RPBE": -22.9, "optB86b-vdW": -25.1}, "400 °C": {"r²SCAN": -8.9, "PBEsol": -8.2, "RPBE": -6.9, "optB86b-vdW": -8.1}, "800 °C": {"r²SCAN": -0.7, "PBEsol": -0.3, "RPBE": 0.5, "optB86b-vdW": -0.2}}}, "the lowest form, in r²SCAN": {"form": "The guest lies off the sites, 0.73 Å from the nearest. Empty or shared sites: C (0.7 Å from the guest), Mo (1.5 Å from the guest), C (3.4 Å from the guest). An atom of Mo (2.4 Å from the guest) lies off the sites, 2.09 Å from an atom of C.", "guest's nearest atoms' distances, Å": {"Mo": [2.38, 2.39, 2.4, 2.42, 2.75, 2.78], "C": [2.4, 2.5, 2.59, 2.98, 3.06]}, "guest's Bader charge, e": -0.52, "guest's Bader volume, Å³": 14.5, "guest's moment, μB": 0.0, "relaxation volume, Å³": 11.5, "atoms around the guest (x y z from it, Å)": "Mo 0.05 -1.26 2.02; Mo -1.54 1.52 -1.01; Mo 0.38 -1.80 -1.53; C 0.05 0.58 -2.33; Mo 1.60 1.51 -1.01; C -1.41 -2.00 0.50; C 1.54 -2.02 0.49; Mo -1.44 1.38 1.90; Mo 1.50 1.38 1.89; C -2.88 0.57 0.48; C 2.96 0.57 0.49; Mo -2.85 -1.13 -0.92; Mo 2.98 -1.12 -0.88; C 0.03 0.53 3.26; C -1.42 3.06 0.48; C 1.50 3.06 0.47; C -1.50 -1.98 -2.41"}, "the highest saddle, in r²SCAN": {"on a hop in which": "an atom of C moves 2.96 Å", "that atom's nearest atoms' distances, Å": {"Mo": [2.06, 2.08, 2.24, 2.27, 2.46, 2.5], "Pd": [2.11]}, "guest's nearest atoms' distances, Å": {"C": [2.11, 2.42], "Mo": [2.26, 2.35, 2.44, 2.47, 2.5, 2.64]}, "guest's Bader charge, e": -0.4, "guest's Bader volume, Å³": 13.1, "guest's moment, μB": 0.0, "relaxation volume, Å³": 15.0, "atoms around the guest (x y z from it, Å)": "C 1.81 -1.03 0.34; Mo -1.51 1.20 -1.18; Mo 0.40 -2.05 -1.08; C 0.27 0.12 -2.40; Mo 1.93 1.01 -1.09; Mo -1.31 1.01 1.83; Mo 0.25 -1.66 1.86; Mo 1.69 0.94 1.80; C -2.72 0.13 0.39; C -1.18 -2.48 0.40; C -1.26 2.69 0.38; C 1.72 2.59 0.36; C 0.21 0.10 3.17; Mo -2.63 -1.57 -1.03"}, "path": {"about": "Energies here are r²SCAN's with the quicker settings, over form A, which is the lowest with the final ones. These hops can be repeated without end, and each round advances the guest by 2.52 Å along [1 -1 0] on average.", "forms": {"A": {"energy, eV": 0.0, "form": "The guest lies off the sites, 0.73 Å from the nearest. Empty or shared sites: C (0.7 Å from the guest), Mo (1.5 Å from the guest), C (3.4 Å from the guest). An atom of Mo (2.4 Å from the guest) lies off the sites, 2.09 Å from an atom of C."}, "B": {"energy, eV": 0.51, "form": "The guest is on a site of C, 0.1 Å from its centre. Empty site: C (2.8 Å from the guest)."}, "C": {"energy, eV": 2.0, "form": "The guest is on a site of C, 0.29 Å from its centre. Empty or shared sites: C (2.7 Å from the guest), C (2.7 Å from the guest). An atom of C (3.2 Å from the guest) lies off the sites, 1.53 Å from an atom of C."}}, "hops": [{"from": "B", "to": "C", "in which": "an atom of C moves 1.66 Å", "top, eV": 2.46}, {"from": "C", "to": "B", "in which": "an atom of C moves 1.66 Å", "top, eV": 2.46}, {"from": "B", "to": "B", "in which": "an atom of C moves 2.96 Å", "top, eV": 2.91}, {"from": "B", "to": "B", "in which": "the guest moves 2.7 Å", "top, eV": 1.37}]}, "notes_on_the_results": {"doubts": ["A host atom's hop limits the path, and atoms can take wrong sites well under its top. Cycles with two host atoms on wrong sites weren't tried, so the barrier is an upper bound.", "The host's atoms are arranged otherwise in the lowest pair than round the lone vacancy. The other methods take r²SCAN's choice for each, which may itself make their binding energies differ."]}, "run_times": ["r²SCAN relaxation of the perfect supercell, in our DFT code (128 atoms): 54 s on 16 vCPUs (AMD EPYC).", "r²SCAN single points at the full cutoff, on the fine mesh with a search for lower electronic states, and on the coarse mesh, in our DFT code, 2 runs (127 to 128 atoms): 450 to 509 s each on 16 vCPUs (AMD EPYC).", "single points in PBEsol, RPBE, optB86b-vdW, in our DFT code, 2 runs (127 to 128 atoms): 96 to 125 s each on 8 vCPUs (AMD EPYC).", "relaxations of a reference crystal or molecule in each functional, in our DFT code, 8 runs (1 to 8 atoms): 5 to 15 s each on 8 vCPUs (AMD EPYC, Intel Xeon).", "a search for forms and paths with the learned potential PET-OMat-S 1.0, which only proposes structures (127 atoms): 908 s on 8 vCPUs (AMD EPYC).", "a stretch of the search for the lowest path, which is many r²SCAN relaxations and elastic bands, in our DFT code (127 atoms): 209 s on one H100.", "r²SCAN single points at the full cutoff, on the fine mesh with a search for lower electronic states, and on the coarse mesh, in our DFT code, 5 runs (127 to 128 atoms): 29 to 36 s each on one H100.", "single points in PBEsol, RPBE, optB86b-vdW, in our DFT code, 2 runs (127 to 128 atoms): 12 to 24 s each on one H100.", "a search for single sites' forms with the learned potential PET-OMat-S 1.0, which only proposes structures, 2 runs (127 to 128 atoms): 69 to 516 s each on 4 vCPUs (AMD EPYC).", "r²SCAN relaxations of one site, in our DFT code, 2 runs (127 to 128 atoms): 56 to 120 s each on 8 vCPUs (AMD EPYC, AMD EPYC 9755)."]}